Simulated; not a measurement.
{"formula": "Ba4BiPO", "space_group": "I4mm", "property": "spin–orbit splittings at the band edges", "method": {"name": "r²SCAN with spin–orbit coupling", "program": "dft", "known_error": "In our tests on 11 semiconductors with no atom heavier than tellurium, r²SCAN's split-off energies were typically 5% under the measured ones (in Carrier and Wei, arXiv:cond-mat/0403409), while its gaps are usually too narrow, and its spin splittings have had only one test against measurement (Sakano et al., arXiv:1205.3005)."}, "notes": ["The bands, and so the gap, were made self-consistent with spin–orbit coupling, with no atom moved.", "Coordinates of k are in the reciprocal axes of the conventional cell.", "The remaining notes are on the crystal's structure and ground state.", "The ground state's two gaps alone don't show whether spin–orbit coupling has inverted the bands.", "Without spin–orbit coupling, the gap in r²SCAN+rVV10 of a compound of Pb, Bi or Po can be far wider than the real one, as it is in PbTe and Bi₂Te₃.", "With spin–orbit coupling a gap in r²SCAN+rVV10 is usually too narrow, unless the bands are inverted, so it needn't be nearer the real one than the gap without."], "caution": "Some of these results are doubtful; see the notes after them.", "values": {"r²SCAN_gap_without_the_coupling_eV": 0.87, "r²SCAN_gap_with_the_coupling_eV": 0.51, "valence_top_at": "zone-boundary point k = (0, 0, 1)", "conduction_bottom_at": "zone-boundary point k = (0, 0, 1)", "valence_spin_splitting_meV": 0, "valence_spin_splitting_coefficient_α_eV_Å": "under 0.05", "conduction_spin_splitting_meV": 0, "conduction_spin_splitting_coefficient_α_eV_Å": 0.07}, "structure": {"cell": {"a": 5.148, "c": 18.263}, "sites": [["Ba", "2a", 0, 0, 0], ["Ba", "2a", 0, 0, 0.3603], ["Ba", "4b", 0, 0.5, 0.1601], ["Bi", "2a", 0, 0, 0.8055], ["P", "2a", 0, 0, 0.536], ["O", "2a", 0, 0, 0.1389]], "relaxed_in": "r²SCAN+rVV10", "starting_structure": "a calculated one from the Open Quantum Materials Database"}, "ground_state": {"method": "r²SCAN+rVV10", "program": "dft", "energy_above_hull_meV_per_atom": 2, "magnetic_order": "none"}, "notes_on_the_results": {"notes": ["In so narrow a gap the coupling may have inverted the bands, which this calculation doesn't check.", "Without the coupling, neither edge is a threefold level that lies clear of the other bands, so no split-off energy is given.", "Spins at the valence edge: the band's two branches lie within 1 meV of each other. Near the zone-boundary point k = (0, 0, 1) they have no splitting that is linear in k, or one with a coefficient under 0.05 eV Å.", "Spins at the conduction edge: the band's two branches lie within 1 meV of each other. Near the zone-boundary point k = (0, 0, 1) they part by 2αk, with a linear coefficient α of 0.07 eV Å across [0 0 1] and next to nothing along it. The spins circle round the point at right angles to k, in Rashba's pattern. Their component along any one axis makes up at most 50% of their squared length, with each direction of k weighted by its splitting squared. Rashba's pattern makes up 100% of the spins' squared length, with the same weights."]}, "run_times": {"this_property": ["r²SCAN single point, 2 runs (7 atoms): 9 s (75 k-points) and 12 s (147 k-points) on 4 vCPUs (AMD EPYC).", "r²SCAN single point with band energies, 2 runs (7 atoms, 100 k-points): 10 s (bands at 3 k-points) and 18 s (bands at 61 k-points) on 4 vCPUs (AMD EPYC).", "r²SCAN+SOC single point with band energies (7 atoms, 64 k-points, with a search for the band edges over many further k-points): 28 s on 16 vCPUs (AMD EPYC).", "Together these used 11 vCPU-minutes."]}}